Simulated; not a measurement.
{"subject": "Segregation of Sc to the coincidence interface of Mo(110) with Ru(0001)", "series": ["Guests at the coincidence interface of Mo(110) with Ru(0001), in which the guest changes", "Sc at the interfaces of Mo (bcc), in which the other material or the faces that meet changes"], "method": "Plane-wave PAW r²SCAN, at a cutoff of 450 eV, with no spin–orbit coupling, zero-point energy or entropy. The periodic cell has 154 sites and one guest for every 1.05 nm² of the interface, 9.5 Å from its images. Its size is fixed, and its second interface, whose atoms are held, is 13.3 Å away across the Mo. The learned potential PET-MAD proposed forms at the interface from 33 starts. r²SCAN relaxed 7 of those forms, mostly the likeliest to be lowest. The perfect crystal, in a cell of 128 sites, was searched likewise. The starts had the guest both on sites and in holes, and an atom that it replaces goes to the perfect crystal. A guest beside a vacancy wasn't tried, and a large one may lie lower there. Nor was it tried on the sites of the Ru or inside that, where it may lie lower. Relaxations ran to 0.015 eV/Å, looser than the program's default, on 4 k-points with a Gaussian smearing of 0.25 eV. Each energy is a single point on 24 k-points, at a smearing of 0.15 eV, with a search for lower electronic states, extrapolated to no smearing. In those the program solves a few k-points and interpolates to the rest, which isn't its default, and the search's trials take a coarser mesh. The other cells' meshes are about as dense. The other methods are such single points on r²SCAN's lowest structures, scaled to their own volume of Mo: PBEsol (360 eV, lengths × 0.9932) and RPBE (360 eV, lengths × 1.008). Neighbours are an element's atoms up to 1.25 times as far as its nearest. A segregation energy is a form's energy less that of the guest's lowest form in the perfect crystal, so a negative one means that the interface binds it. Whether the guest would dissolve or precipitate isn't tested.", "known_errors": "In our tests on 6 cases at interfaces, twice the area moved the lowest segregation energy by 0.04 eV on average (8% of the mean size, and at most 0.11 eV), and the change in the work of separation by 0.07 eV on average (8% of the mean size, and at most 0.18 eV). Harder searches on other potentials found a form over 0.05 eV lower, in the bulk or at the interface, in none of 20 random cases, and on the faces in 4 of 20. None of those tests had a compound wire or SiO2. ", "lab_check": "Too few measurements could be compared to pass or fail our segregation energies at interfaces. Against the only one, a loosely measured enthalpy at Al's interface with Al₂O₃, r²SCAN bound the guest too weakly, by 57% of the measured size.", "clean_interface": {"method": "r²SCAN", "surface_cells_of_wire_and_partner": [15, 16], "angle_between_their_shortest_lattice_vectors_deg": 24.7, "wire_strain_percent": 0, "partner_principal_strains_percent": [3.0, 0.9], "wire_thickness_A": 13.3, "partner_thickness_A": 8.6, "wire_atoms_in_a_full_layer": 15, "wire_atoms_added_at_the_interface": 0, "wires_outer_layers": [{"atoms": 15, "spacing_from_the_partners_first_layer_A": 2.27}], "pairs_across_the_interface": {"Mo-Ru": {"shortest_A": 2.43, "within_3.6_A": {"pairs_per_nm2": 51.3, "mean_A": 2.94}}}, "work_of_separation_J_m2": 4.95, "work_of_parting_one_layer_within_the_wire_J_m2": 5.99, "found_by": "learned potentials' searches over translations and the number of the wire's atoms, with the lowest forms relaxed in r²SCAN. The orientation and termination were chosen, and the interface was kept sharp."}, "in_the_perfect_crystal": [{"form": "in place of Mo", "r²SCAN": {"site_without_the_guest": {"neighbours": "14 Mo at a mean 2.91 Å", "Voronoi_volume_A3": 15.6}, "guest_to_neighbours_A": {"Mo": [2.78, 2.78, 2.78, 2.78, 2.78, 2.78, 2.78, 2.78, 3.15, 3.15, 3.15, 3.15, 3.15, 3.15]}, "guest_Voronoi_volume_A3": 16.3, "largest_move_of_the_host_A": 0.05, "guest_Bader_charge_e": 1.36}}], "at_the_interface": [{"form": "in place of Mo, 1.1 Å from the plane", "such_places_per_nm2": 1.9, "r²SCAN": {"site_without_the_guest": {"neighbours": "3 Ru at a mean 2.82 Å and 10 Mo at a mean 2.91 Å", "Voronoi_volume_A3": 15.8}, "guest_to_neighbours_A": {"Ru": [2.6, 2.71, 3.13, 3.21], "Mo": [2.78, 2.8, 2.83, 2.85, 2.87, 2.9, 3.1, 3.15, 3.2, 3.23]}, "guest_Voronoi_volume_A3": 16.6, "largest_move_of_the_host_A": 0.09, "guest_Bader_charge_e": 1.43, "segregation_energy_eV": -0.44}}, {"form": "in place of Mo, 1.1 Å from the plane", "such_places_per_nm2": 1.9, "r²SCAN": {"site_without_the_guest": {"neighbours": "1 Ru at a mean 2.43 Å and 10 Mo at a mean 2.90 Å", "Voronoi_volume_A3": 15.9}, "guest_to_neighbours_A": {"Ru": [2.45], "Mo": [2.75, 2.78, 2.85, 2.85, 2.87, 2.92, 3.04, 3.16, 3.22, 3.24]}, "guest_Voronoi_volume_A3": 16.9, "largest_move_of_the_host_A": 0.15, "guest_Bader_charge_e": 1.4, "segregation_energy_eV": -0.42}}, {"form": "in place of Mo, 1.2 Å from the plane", "such_places_per_nm2": 0.95, "r²SCAN": {"site_without_the_guest": {"neighbours": "3 Ru at a mean 2.78 Å and 10 Mo at a mean 2.89 Å", "Voronoi_volume_A3": 15.6}, "guest_to_neighbours_A": {"Ru": [2.53, 2.92, 2.92], "Mo": [2.79, 2.83, 2.83, 2.83, 2.86, 2.87, 3.02, 3.18, 3.18, 3.19]}, "guest_Voronoi_volume_A3": 16.6, "largest_move_of_the_host_A": 0.16, "guest_Bader_charge_e": 1.42, "segregation_energy_eV": -0.37}}, {"form": "in place of Mo, 1.1 Å from the plane (the roomiest site)", "such_places_per_nm2": 0.95, "r²SCAN": {"site_without_the_guest": {"neighbours": "1 Ru at a mean 2.43 Å and 10 Mo at a mean 2.90 Å", "Voronoi_volume_A3": 15.9}, "guest_to_neighbours_A": {"Ru": [2.44], "Mo": [2.78, 2.78, 2.78, 2.88, 2.9, 2.9, 3.02, 3.2, 3.2, 3.25]}, "guest_Voronoi_volume_A3": 16.8, "largest_move_of_the_host_A": 0.11, "guest_Bader_charge_e": 1.39, "segregation_energy_eV": -0.35}}, {"form": "in place of Mo, 1.1 Å from the plane", "such_places_per_nm2": 1.9, "r²SCAN": {"site_without_the_guest": {"neighbours": "2 Ru at a mean 2.72 Å and 10 Mo at a mean 2.90 Å", "Voronoi_volume_A3": 15.7}, "guest_to_neighbours_A": {"Ru": [2.48, 2.92, 3.1], "Mo": [2.75, 2.8, 2.84, 2.86, 2.86, 2.87, 3.08, 3.19, 3.24, 3.24]}, "guest_Voronoi_volume_A3": 16.7, "largest_move_of_the_host_A": 0.16, "guest_Bader_charge_e": 1.41, "segregation_energy_eV": -0.31}}, {"form": "in place of Mo, 1.1 Å from the plane", "such_places_per_nm2": 1.9, "r²SCAN": {"site_without_the_guest": {"neighbours": "3 Ru at a mean 2.77 Å and 10 Mo at a mean 2.90 Å", "Voronoi_volume_A3": 15.5}, "guest_to_neighbours_A": {"Ru": [2.6, 2.75, 2.95], "Mo": [2.79, 2.8, 2.82, 2.85, 2.86, 2.86, 3.08, 3.19, 3.2, 3.21]}, "guest_Voronoi_volume_A3": 16.5, "largest_move_of_the_host_A": 0.16, "guest_Bader_charge_e": 1.42, "segregation_energy_eV": -0.3}}, {"form": "in place of Mo, 1.1 Å from the plane (the tightest site)", "such_places_per_nm2": 1.9, "r²SCAN": {"site_without_the_guest": {"neighbours": "3 Ru at a mean 2.77 Å and 10 Mo at a mean 2.89 Å", "Voronoi_volume_A3": 15.3}, "guest_to_neighbours_A": {"Ru": [2.6, 2.8, 2.87], "Mo": [2.77, 2.77, 2.78, 2.8, 2.8, 2.88, 3.17, 3.18, 3.24, 3.24]}, "guest_Voronoi_volume_A3": 16.3, "largest_move_of_the_host_A": 0.1, "guest_Bader_charge_e": 1.41, "segregation_energy_eV": -0.16}}], "lowest_form": {"segregation_energy_eV": {"r²SCAN": -0.44, "PBEsol": -0.32, "RPBE": -0.36}, "agreement": "The methods agree on the sign. In r²SCAN, PBEsol and RPBE the interface binds the guest. They span 0.12 eV, or 27% of the largest."}, "cohesion": {"method": "The cell is parted between its two materials by 13 Å of vacuum, with a dipole correction, and relaxed. The change in the work of separation is the guest's energy on the faces less that in its lowest form at the interface (Rice and Wang's measure), so a positive one strengthens it and a negative one embrittles it. This is ideal brittle parting, with no plasticity, and it matters only as far as the guest gathers there. r²SCAN relaxed 5 of the potential's forms on the faces. The two materials stay joined at the cell's second interface.", "lab_check": "This sort missed its lab check, of the sign of a guest's effect on adhesion. With the guest in the lowest form that counted on either face, r²SCAN (in some cases r²SCAN+rVV10) had the right sign in 12 of 13 cases where it lowers a measured adhesion, and in 6 of 11 where it raises one (3 of 11 before we found values on oxides' faces unsound, and stopped counting them). With the guest kept on the wire's face those were 9 of 13 and 9 of 11. Most of the measurements are loose, and a bare face can be far more reactive than a real one.", "with_the_guest_on_the_face_of_the_wire": {"form": "in place of Mo, 0.4 Å beyond the outermost plane of the face of Mo", "r²SCAN": {"site_without_the_guest": {"neighbours": "10 Mo at a mean 2.87 Å"}, "guest_off_that_site_A": 0.4, "guest_to_neighbours_A": {"Mo": [2.88, 2.88, 2.88, 2.88, 2.97, 2.97, 3.17, 3.17, 3.32, 3.32]}, "largest_move_of_the_host_A": 0.12, "guest_Bader_charge_e": 1.35, "change_in_work_function_eV": -0.08, "segregation_energy_eV": -1.11}, "change_in_work_of_separation_eV_per_guest": {"r²SCAN": -0.67, "PBEsol": -0.78, "RPBE": -0.67}, "at_this_coverage": {"r²SCAN": {"J_m2": -0.1, "percent_of_the_clean_work": -2.1}}, "agreement": "The methods agree on the sign. In r²SCAN, PBEsol and RPBE it lowers the work of this parting, which isn't the easiest. They span 0.11 eV, or 14% of the largest."}, "with_the_guest_on_the_face_of_the_other_material": {"form": "added, 1.9 Å beyond the outermost plane of the face of Ru", "r²SCAN": {"guest_to_neighbours_A": {"Ru": [2.54, 2.55, 2.56]}, "largest_move_of_the_host_A": 0.1, "guest_Bader_charge_e": 1.32, "change_in_work_function_eV": -1.03, "segregation_energy_eV": -1.35}, "change_in_work_of_separation_eV_per_guest": {"r²SCAN": -0.91, "PBEsol": -0.98, "RPBE": -0.78}, "at_this_coverage": {"r²SCAN": {"J_m2": -0.14, "percent_of_the_clean_work": -2.8}}, "agreement": "The methods agree on the sign. In r²SCAN, PBEsol and RPBE it lowers the work of separation of the interface. They span 0.20 eV, or 20% of the largest."}}, "structure": {"about": "The lowest form at the interface, relaxed in r²SCAN, in Å, from the guest outwards. The interface is normal to z.", "cell": [[-5.457, -7.718, 0.0], [11.824, -2.573, 0.0], [-0.055, -0.078, 21.991]], "atoms": "Sc 0.00 0.00 0.00; Ru 0.18 1.35 2.22; Ru -0.12 -1.55 2.22; Mo 0.92 -2.62 -0.10; Mo -0.93 2.64 -0.14; Mo -0.92 -1.27 -2.35; Mo 0.92 1.32 -2.35; Mo 2.87 0.11 -0.12; Mo -2.90 0.01 -0.11; Mo -1.77 -2.55 -0.10; Ru -2.21 0.12 2.21; Mo 1.76 2.61 -0.11; Mo 1.81 -1.25 -2.33; Ru 2.32 -0.50 2.16; Mo -1.82 1.30 -2.33; Ru -2.10 2.83 2.19; Ru 2.75 2.32 2.18; Ru -2.66 -2.65 2.20; Ru 0.81 -0.21 4.28; Mo 3.61 -2.56 -0.09; Ru 2.23 -3.16 2.17; Ru 0.30 3.96 2.06; Mo -3.62 2.63 -0.11; Mo 0.01 -3.83 -2.35; Mo -3.65 -1.27 -2.36; Mo 0.00 3.88 -2.35; Mo 3.65 1.32 -2.36; Mo -0.01 0.03 -4.57; Ru -0.25 -4.18 2.08; Ru -1.41 1.45 4.30; Ru -1.69 -1.35 4.30; Ru 1.11 2.56 4.29; Mo -4.51 -2.53 -0.11; Mo 4.53 2.57 -0.14; Ru 0.64 -2.92 4.31; Mo -2.73 -3.83 -2.34; Mo 2.74 -3.83 -2.34; Mo 4.55 -1.27 -2.34; Mo -4.56 1.32 -2.35; Ru -4.60 1.64 2.06; Mo 0.91 -2.55 -4.56; Mo -2.74 3.89 -2.36; Mo 2.73 0.02 -4.56; Mo -2.74 0.02 -4.56; Mo -0.92 2.60 -4.57; Ru 4.86 0.83 2.18; Ru -4.85 -1.01 2.19; Ru 3.31 0.87 4.27; Mo 5.49 -0.01 -0.11; Mo -5.49 0.01 -0.13; Mo -1.82 -2.54 -4.55; Mo 1.81 2.59 -4.56; Ru 4.76 -1.94 2.14; Ru 3.13 -1.85 4.28; Ru -3.90 0.28 4.28; Ru -1.22 4.17 4.28; Ru -1.86 -4.06 4.26; Mo 3.63 -2.55 -4.56; Mo -3.64 2.59 -4.57; Ru -3.71 2.97 4.32; Ru 0.22 1.26 6.34; Ru -4.19 -2.47 4.32; Ru -0.10 -1.50 6.37; Ru -2.31 0.15 6.38; Ru 2.40 -0.42 6.34; Ru 2.88 -4.58 4.29; Mo -6.37 -1.27 -2.35; Mo 6.37 1.32 -2.34; Mo -4.55 -2.55 -4.57; Mo 4.54 2.60 -4.56; Mo -0.91 -1.26 -6.79; Mo 0.90 1.31 -6.79; Ru 5.63 -0.64 4.28; Mo 5.45 0.02 -4.57; Mo -5.46 0.02 -4.57; Mo 1.82 -1.26 -6.79; Mo -1.83 1.30 -6.80; Ru 2.69 2.35 6.36; Ru -2.13 2.87 6.38; Ru -2.59 -2.65 6.38; Ru 2.22 -3.14 6.37; Ru 0.36 3.96 6.35; Ru 5.84 2.06 4.27; Ru -0.27 -4.19 6.33; Mo -7.25 -2.64 -0.12; Ru -6.40 -0.80 4.29; Mo 7.28 2.66 -0.10; Mo -0.01 -3.83 -6.78; Mo -3.64 -1.27 -6.79; Mo 3.63 1.32 -6.79; Mo -0.01 3.88 -6.79; Ru 7.42 1.78 2.19; Ru -7.38 -2.01 2.22; Ru -4.62 1.69 6.36; Ru -4.81 -1.02 6.37; Ru 4.92 0.78 6.36; Ru 4.71 -1.92 6.33; Mo 2.72 -3.83 -6.79; Mo 4.54 -1.26 -6.79; Mo -4.56 1.31 -6.79; Mo 2.72 3.88 -6.80; Mo -2.74 3.88 -6.79; Ru 0.84 -0.23 8.47; Ru -1.30 1.49 8.43; Ru -1.78 -1.30 8.46; Mo -7.28 -2.55 -4.57; Ru 1.17 2.55 8.52; Mo 7.27 2.60 -4.57; Mo -0.01 0.03 -9.02; Ru 3.29 0.83 8.42; Ru 0.68 -2.86 8.59; Ru 3.11 -1.83 8.47; Ru -3.86 0.24 8.48; Mo 6.36 1.31 -6.79; Mo 0.90 -2.54 -9.00; Mo -6.38 -1.27 -6.80; Mo -2.74 0.02 -9.01; Mo 2.73 0.03 -9.02; Mo -0.92 2.58 -9.02; Mo -1.82 -2.55 -9.01; Ru -1.25 4.19 8.48; Mo 1.81 2.60 -9.02; Ru -1.83 -4.06 8.46; Ru -3.72 2.97 8.56; Ru -4.18 -2.49 8.56; Ru -7.32 -2.09 6.37; Ru 7.42 1.85 6.38; Mo 3.63 -2.55 -9.02; Mo -3.65 2.59 -9.01; Ru 2.97 -4.66 8.46; Ru 5.62 -0.60 8.52; Mo 4.55 2.60 -8.99; Mo -4.57 -2.55 -9.02; Ru 5.83 2.09 8.46; Mo 5.45 0.02 -9.02; Mo -5.47 0.02 -9.02; Ru -6.39 -0.71 8.43; Mo 0.82 1.22 10.73; Mo -0.89 -1.34 10.76; Mo 1.77 -1.31 10.76; Mo -1.97 1.17 10.74; Mo -0.04 3.79 10.74; Mo 3.64 1.32 10.76; Mo -0.09 -3.95 10.76; Mo -3.69 -1.32 10.77; Mo 4.48 -1.37 10.73; Mo 2.63 -3.83 10.76; Mo 2.64 3.81 10.76; Mo -4.63 1.25 10.74; Mo -2.78 3.83 10.77; Mo 7.26 2.60 -9.01; Mo -7.29 -2.56 -9.01; Mo 6.32 1.21 10.76; Mo -6.46 -1.44 10.74"}, "run_times": ["relaxations with the learned potential PET-MAD, which propose the guest's sites, 3 runs (128 to 154 atoms): 83 to 162 s each on 16 vCPUs (AMD EPYC).", "r²SCAN relaxation, 13 runs (128 to 154 atoms): 177 to 1,985 s each on 8 vCPUs (AMD EPYC, AMD EPYC 9755).", "r²SCAN single point, with a search for lower electronic states, in the DFT code, 9 runs (128 to 154 atoms): 340 to 2,167 s each on 16 vCPUs (AMD EPYC, Intel Xeon, Intel Xeon 6975P-C).", "r²SCAN single point, with a search for lower electronic states, in the DFT code, 2 runs (128 to 154 atoms): 33 to 91 s each on one H200.", "PBEsol stresses of the perfect crystal, for its lattice, in the DFT code (1 atoms): 5 s on 16 vCPUs (AMD EPYC).", "PBEsol single point, with a search for lower electronic states, in the DFT code, 2 runs (128 to 154 atoms): 273 to 605 s each on 16 vCPUs (Intel Xeon).", "PBEsol single point, with a search for lower electronic states, in the DFT code (128 atoms): 25 s on one H200.", "RPBE stresses of the perfect crystal, for its lattice, in the DFT code (1 atoms): 4 s on 16 vCPUs (AMD EPYC).", "RPBE single point, with a search for lower electronic states, in the DFT code, 2 runs (128 to 154 atoms): 212 to 1,498 s each on 16 vCPUs (AMD EPYC, Intel Xeon).", "RPBE single point, with a search for lower electronic states, in the DFT code (128 atoms): 15 s on one H200.", "PBEsol single point, with a search for lower electronic states, in the DFT code, 4 runs (154 to 155 atoms): 27 to 40 s each on one H100.", "RPBE single point, with a search for lower electronic states, in the DFT code, 4 runs (154 to 155 atoms): 28 to 38 s each on one H100.", "r²SCAN relaxation (154 atoms): 15 s on one H200.", "r²SCAN relaxation, 3 runs (154 to 155 atoms): 388 to 419 s each on 16 vCPUs (AMD EPYC).", "r²SCAN relaxation, 3 runs (154 to 155 atoms): 16 to 30 s each on one H100.", "r²SCAN single point, with a search for lower electronic states, in the DFT code, 2 runs (154 to 155 atoms): 101 to 103 s each on one H100."]}